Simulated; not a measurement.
{"molecule": "Al(SiH3)", "what": "The cross section and rate for the ionisation of (silyl)aluminium by electrons, with its polarisability, in the gas", "formula": "H3AlSi", "ligands": {"SiH3": "silyl"}, "about": "Each species is calculated as one molecule in vacuum, in its lowest form found. Molecules are chosen to fill series, and some have never been made.", "series": ["The ions of M(SiH3), in the gas", "The ions of AlX, in the gas", "The ions of AlHₙ(SiH3), in the gas", "The ions of AlMeₙ(SiH3), in the gas", "The ions of Al(SiH3)ₙ, in the gas", "The ions of Al(SiH3)Clₙ, in the gas"], "method": {"structure": "The lowest form found of the neutral, a singlet, from starts that the learned potential OrbMol-v2 proposed. It was relaxed in ωB97X-D3(BJ), in PySCF.", "cross_section": "The binary-encounter-Bethe (BEB) model of Kim and Rudd (Phys. Rev. A 50, 3954), a formula with no fitted constant, on the binding and kinetic energies of Hartree–Fock orbitals from PySCF 2.15.1. Those are in def2-TZVP. The level with the largest share (96%) of the orbital that ωB97X-D3(BJ)'s ion lacks is moved to ωB97M-V's vertical ionisation energy, as is any that lies above that, and the others keep Hartree–Fock's energies, which are often too deep. The rates depend strongly on those levels, so they're rougher than the peak. It's the total over all the ions that a collision gives, but leaves out excitation followed by autoionisation. Orbitals of like energies are listed together. Atoms beyond Ne have that basis uncontracted, and SBKJC core potentials, after Huo and Kim (Chem. Phys. Lett. 319, 576). Ionisation from those cores is left out.", "on_G₀W₀'s_levels": "The same sum, on ωB97X-D3(BJ)'s orbitals in that basis, with their binding energies from PySCF's G₀W₀ (density-fitted, by analytic continuation), and with no level moved. Each estimates a band of the photoelectron spectrum, without spin–orbit coupling, though beyond about 20 eV a real band often breaks up into satellites. Levels that DFT puts deeper than 40 eV only keep DFT's energies, and are marked so. A level's make-up is Löwdin's, in the free atoms' orbitals.", "dipole_and_polarisability": "ωB97M-V without its VV10 term, in PySCF, with all electrons in x2c-TZVPPall and diffuse functions. The polarisability is the electronic part alone, from the dipole in small static fields."}, "checks_against_measurements": ["On 13 measured peak cross sections of main-group molecules (etchants, CO2 and halides of Si, Ga, Ge and Sn), BEB on Hartree–Fock's levels is off by a mean of 1.54 Å² (20.6%), and it misses the limits that were set beforehand (20% in values, 50% in their differences, and 85% of those with the right sign). Its mean signed error is -9.8%, and its largest is 3.71 Å². Its differences between related molecules are 38% off, and 10 of the 11 that are clearly not zero have the right sign. On those 13, BEB on G₀W₀'s levels is off by 22.7%, and misses the limits too. On 7 more (alcohols, oxides of nitrogen and C2H2), which are too few to judge, the two are off by 12.5% and 20.6%, or 16.1% and 19.5% with a rough value for SiMe4.", "The rates, and the cross sections away from the peak, aren't checked.", "On 240 measured photoelectron bands up to 20 eV, of 50 small closed-shell molecules with no metal (matched in order), G₀W₀ is off by a mean of 0.24 eV (1.6%) and at most 1.0 eV, which passes the limit of 3% that was set beforehand. On 58 measured first bands of closed shells, many with heavy atoms, G₀W₀ is off by a mean of 0.15 eV (1.3%) and at most 0.5 eV, which passes the limit of 3% that was set beforehand. Radicals' aren't checked.", "On 16 measured polarisabilities (of hydrides, halides, three metallocenes and OsO4), ωB97M-V is off by a mean of 0.31 Å³ (3.6%), which passes the limit of 6% that was set beforehand, as do its trends. It had no case like this one, so this counts as unchecked."], "vertical_ionisation_energy_eV": {"ωB97M-V": 7.58, "PBE0-D3(BJ)": 7.52, "r²SCAN-D4": 7.43, "B2GP-PLYP-D3(BJ)": 7.5, "CCSD(T)": 7.7}, "Hartree–Fock_orbitals_[binding_eV,kinetic_eV,electrons]": [[7.4, 9.4, 2, "moved to the ionisation energy"], [12.3, 7.9, 2], [12.7, 14.1, 4], [19.1, 8.1, 2]], "BEB_cross_section_Å²": {"8 eV": 0.201, "10 eV": 1.16, "12 eV": 1.95, "15 eV": 3.68, "20 eV": 5.98, "30 eV": 8.4, "50 eV": 9.28, "70 eV": 8.84, "100 eV": 7.87, "200 eV": 5.51, "500 eV": 2.94, "1000 eV": 1.72}, "its_peak": {"eV": 48, "Å²": 9.29}, "BEB_rate_coefficient_for_Maxwellian_electrons_m³_per_s": {"kT = 2 eV": {"value": 1.2e-15, "with_the_methods'_highest_and_lowest_ionisation_energies": [1.1e-15, 1.3e-15]}, "kT = 3 eV": {"value": 5.9e-15, "with_the_methods'_highest_and_lowest_ionisation_energies": [5.6e-15, 6.3e-15]}, "kT = 5 eV": {"value": 2.6e-14, "with_the_methods'_highest_and_lowest_ionisation_energies": [2.5e-14, 2.7e-14]}, "kT = 10 eV": {"value": 9.5e-14, "with_the_methods'_highest_and_lowest_ionisation_energies": [9.3e-14, 9.8e-14]}}, "on_G₀W₀'s_levels": {"G₀W₀_levels_[binding_eV,kinetic_eV,electrons,make-up]": [[7.7, 9.9, 2, "38% Al 3p, 26% Al 3s"], [12.0, 7.7, 2, "59% Al 3s, 31% Si 3p"], [12.1, 14.1, 4, "58% H 1s, 39% Si 3p"], [17.3, 8.0, 2, "50% Si 3s, 39% H 1s"]], "BEB_cross_section_Å²": {"8 eV": 0.109, "10 eV": 1.0, "12 eV": 1.76, "15 eV": 3.71, "20 eV": 6.2, "30 eV": 8.73, "50 eV": 9.63, "70 eV": 9.16, "100 eV": 8.14, "200 eV": 5.7, "500 eV": 3.04, "1000 eV": 1.77}, "its_peak": {"eV": 48, "Å²": 9.64}, "BEB_rate_coefficient_for_Maxwellian_electrons_m³_per_s": {"kT = 2 eV": 1.1e-15, "kT = 3 eV": 5.7e-15, "kT = 5 eV": 2.6e-14, "kT = 10 eV": 9.7e-14}, "agreement": "Its first level, at 7.75 eV, is 2% above ωB97M-V's vertical ionisation energy. Its peak is 4% above that on Hartree–Fock's levels, and its rate at kT = 3 eV is 4% below theirs."}, "in_ωB97M-V": {"dipole_moment_D": 1.47, "mean_polarisability_Å³": 12.1}, "atoms_in_ωB97X-D3(BJ)_Å": "Al 0.000 0.000 0.000; Si -1.003 2.336 -0.102; H -1.073 2.995 1.238; H -0.220 3.259 -0.979; H -2.398 2.338 -0.639", "run_times": ["ωB97X-D3(BJ) relaxations of a neutral species, with its vibrations, and its single points in four functionals and with spin–orbit coupling, and its ions at that structure, its Hartree–Fock orbitals and its dipole in small fields, in PySCF (5 atoms): 86 s on 4 vCPUs (Intel Xeon).", "ωB97X-D3(BJ) single points of a neutral and its cation, with the neutral's Hartree–Fock orbitals and G0W0 levels, in PySCF (5 atoms): 25 s on 4 vCPUs (Intel Xeon)."]}